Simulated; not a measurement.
{"material": "amorphous Al₇₀Sr₃₀ oxide", "nominal_atomic_percent": {"Al": 29.79, "O": 57.45, "Sr": 12.77}, "how_its_cells_were_made": "The learned potential PET-MAD-S 1.6 cooled 6 melts of about 101 atoms (starting temperature 3500 to 4000 K) at 76 to 89 K/ps, with its pressure corrected to DFT's, to 45% of their starting temperature, and then to 300 K in a few ps. VASP, in r²SCAN+rVV10 without spin, then relaxed each glass's atoms and volume at 0 K. Springs kept the hot anions from pairing. So fast a quench leaves more disorder than a real glass has, and the composition may really crystallise or unmix.", "cell": "Number 1 of 6. One cell's values scatter about the glass's.", "atoms_in_the_cell": {"Al": 30, "O": 58, "Sr": 13}, "structure": {"method": "A learned potential's quench, last relaxed in r²SCAN+rVV10 by our DFT code.", "cubic_cell_side_angstrom": 11.032, "positions_angstrom": {"Al": [[3.91, 10.47, 1.91], [8.44, 6.05, 8.07], [6.44, 6.02, 3.35], [4.13, 9.77, 5.4], [4.12, 7.1, 1.23], [8.2, 8.82, 9.38], [4.24, 1.54, 4.56], [2.27, 4.92, 0.29], [10.38, 10.11, 4.08], [7.75, 2.41, 10.53], [4.85, 4.39, 5.52], [2.64, 3.36, 3.18], [3.96, 6.83, 4.39], [1.79, 8.43, 7.18], [10.32, 3.08, 8.05], [4.13, 1.97, 7.47], [9.24, 1.68, 5.12], [10.74, 2.28, 2.97], [1.33, 0.86, 0.59], [0.1, 10.65, 9.06], [9.01, 7.79, 3.06], [8.31, 3.48, 2.26], [10.11, 7.75, 5.86], [6.46, 3.74, 8.01], [6.42, 10.52, 11.01], [10.7, 3.39, 0.06], [5.55, 10.32, 8.18], [6.47, 1.53, 5.93], [2.05, 2.95, 9.28], [2.1, 8.97, 3.9]], "O": [[9.67, 7.47, 1.48], [6.28, 5.37, 4.97], [7.91, 0.63, 5.46], [2.99, 0.45, 0.82], [7.49, 9.1, 11.0], [8.71, 7.12, 9.41], [5.12, 10.39, 9.84], [5.65, 0.97, 7.51], [8.66, 7.05, 6.63], [6.46, 3.19, 9.64], [9.64, 9.76, 9.25], [10.57, 0.84, 4.31], [9.96, 6.91, 4.28], [9.4, 2.98, 9.92], [10.06, 2.62, 6.33], [2.47, 7.47, 8.5], [0.61, 9.36, 3.14], [4.77, 3.68, 7.31], [1.26, 9.88, 8.04], [2.5, 6.59, 0.68], [7.1, 9.43, 8.13], [2.35, 9.29, 5.67], [9.62, 4.79, 7.89], [2.33, 7.22, 3.86], [4.91, 8.34, 4.68], [7.28, 7.54, 3.21], [3.05, 4.24, 9.92], [0.54, 7.21, 6.69], [0.94, 3.34, 3.68], [1.09, 2.37, 10.68], [3.37, 10.2, 3.6], [4.52, 9.43, 7.13], [7.59, 0.67, 10.36], [7.41, 2.83, 6.86], [8.98, 9.59, 3.18], [2.82, 3.98, 1.6], [0.5, 4.94, 11.03], [0.78, 10.54, 10.65], [3.85, 8.82, 1.34], [0.07, 1.07, 1.76], [3.4, 4.26, 4.47], [7.63, 5.02, 2.56], [10.26, 9.49, 5.71], [7.29, 2.68, 1.16], [5.53, 2.7, 4.98], [5.63, 10.95, 1.53], [3.08, 1.67, 8.78], [10.72, 1.19, 8.36], [8.97, 2.76, 3.76], [4.04, 6.07, 6.04], [0.98, 3.7, 8.11], [9.99, 3.47, 1.66], [6.78, 5.49, 7.97], [5.27, 0.16, 5.04], [5.22, 6.63, 10.99], [4.78, 6.35, 2.8], [3.6, 1.89, 3.02], [3.22, 1.62, 6.0]], "Sr": [[4.65, 2.41, 0.67], [0.3, 6.41, 9.12], [9.82, 9.92, 0.88], [0.56, 6.33, 2.32], [1.61, 4.98, 5.92], [2.94, 9.39, 10.09], [6.65, 9.91, 3.5], [8.41, 0.53, 7.99], [4.31, 5.96, 8.86], [1.08, 0.66, 6.35], [7.53, 6.59, 0.48], [8.62, 4.7, 5.41], [6.22, 7.54, 6.49]]}}, "density": {"method": "The volume that VASP's r²SCAN+rVV10 gave after the learned potential's quench.", "known_error": "It was 4% from the measured density (root mean square) in 45 oxide glasses and dense films.", "g_per_cm3": 3.56}, "thermal_conductivity": {"method": "Calculated by the harmonic theory of Allen and Feldman, in r²SCAN+rVV10 without spin, by our plane-wave PAW DFT code. That relaxed the cell's atoms again at its volume, to 0.003 eV/Å, and found its force constants by perturbation theory, at 500 eV and Γ. They were interpolated to 4×4×4 wavevectors, with the long-ranged forces of the Born charges. A mode's diffusivity sums its couplings to the others by the heat flux, and we gave that sum's delta function a Gaussian's standard deviation of 1.3 meV, which is four spacings of the lower half of the modes. The modes have Bose–Einstein statistics, and the structure is frozen at every temperature. Anharmonicity, the long free paths of sound waves, any electrons' heat and a film's interfaces are left out.", "known_error": "It usually reads low, and it failed its check on films. For about 55 bulk oxide glasses at room temperature, it gave a median 0.8 of the measured value, and 0.65 to 1.1 for eight in ten. About a quarter of those were measured as diffusivities, which we multiplied by our own heat capacities. For 19 oxide and nitride films the median was 0.8 too, but that range was 0.5 to 1.6, and it predicted the changes between one laboratory's films no better than assuming none. In–Zn and In–Ga–Zn oxides read 0.45 to 0.75, and no oxide of Hf or Zr could be checked. Other temperatures are nearly unchecked, and the cold values can be much lower still, as Si₃N₄'s was at 100 K.", "at_300_k_w_per_m_k": 0.922, "along_x_y_and_z_at_300_k_w_per_m_k": [0.943, 0.9, 0.923], "by_temperature_w_per_m_k": {"100 K": 0.431, "150 K": 0.618, "200 K": 0.754, "250 K": 0.851, "300 K": 0.922, "400 K": 1.01, "500 K": 1.07, "600 K": 1.1}}, "dielectric_response": {"method": "Perturbation theory in r²SCAN+rVV10 by our DFT code, on a shifted 2×2×2 mesh, with the ions' part from the harmonic modes at Γ. One soft mode can dominate that part in a cell.", "known_error": "These weren't themselves checked against measurements. In 356 oxide cells both constants were a median 2% above those of a method in VASP, whose static constant erred by about 25% against measured oxides. That one was 1.6 to 1.8 times too high for five of nine films with much La or Zr, and only 0.4 to 0.6 of the four highest measured constants, those of Nb₂O₅, SrTa₂O₆, LaLuO₃ and a bismuth borate.", "electronic_dielectric_constant": 2.83, "static_dielectric_constant": 10.5, "mean_born_charges_e": {"Al": 2.57, "O": -1.87, "Sr": 2.43}}, "run_times": ["r²SCAN+rVV10 relaxation, perturbation theory with a field and Allen–Feldman sums in our DFT code (101 atoms): 406 s on 16 vCPUs (AMD EPYC)."]}